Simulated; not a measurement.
{"material": "amorphous SiO₂/largely crystalline HfO₂ with an oxide layer of Po, at 10.9×10¹⁴ cations/cm²", "family": "thinner and thicker dipole layers between amorphous silica and largely crystalline hafnia", "design": {"dopant": "Po", "codopant": null, "share": 50, "cations": 12}, "added_cations_1e14_per_cm2": {"Po": 10.88}, "method": "Learned potentials made this structure. NEP89 quenched the two films, and PET-MAD relaxed them, and then, with every mass set to 25 u, melted the middle of the stack at 5000 K, held it at 3200 K for 4.5 ps, cooled it to 1400 K in 9 ps and then to 100 K, and relaxed it. r²SCAN at 500 eV (PAW, Γ point, dipole correction) then relaxed it for up to 12 steps, towards 0.12 eV/Å. Atoms tagged 0 stayed where the potentials put them, and those tagged 2 moved as one body. The undoped stacks' and crystalline oxides' values were calculated beforehand in the DFT code, with the same PAW files. A threshold shift is the vacuum step of a blank, which is the same stack with a layer of HfO₂, less this stack's. The blank's layer has as many cations as this one. What HSE06 adds to the blank is taken from a blank with eight. No cell was tested for whether bonds still join the silica to the hafnia.", "check_against_measurements": "At this dose the method failed its check. With La, Al and Y, mean shifts from the blank were 0.37 V off, where predicting no shift gives 0.29, though the three came out in the measured order. From the stack with no layer, which wasn't the check's zero, they were 0.20 V off. The measured values were interpolated or scaled from other doses, and the other elements and quantities are unchecked at this one. No measured shift was compared for Po.", "limits": "There is no silicon channel, gate metal or fixed charge, and the layer was put at the interface by hand. The potentials have no explicit long-range electrostatics. PET-MAD's energies favour large dipoles more than r²SCAN's do, so it probably exaggerates differences between layers. The slab's free faces can set its gap. The melt's height is fixed by an assumed volume for each oxide, which the added thickness mostly repeats.", "note": "This is one small glass. Its step scatters from glass to glass by 0.6 to 1.2 V, depending on the layer, so only the mean of many is a prediction. A state's shares are as the DFT code divides it among the atoms, and another division would give other shares.", "zero_of_the_shifts": "The blank only adds HfO₂ to HfO₂, which should shift nothing, yet its vacuum step lies 0.41 ± 0.05 V from that of the stack with no layer, for an unknown cause. So the zero of these shifts is unsure by about that much, and those from the blank were mostly more negative than the measured ones.", "threshold_shift_of_all_cells_V": {"mean": -0.994, "standard_error": 0.062, "cells": 125, "mean_from_the_stack_with_no_layer": -0.578}, "r2SCAN": {"vacuum_step_hafnia_less_silica_eV": -0.084, "slab_gap_eV": 2.405, "highest_filled_state_shares": {"O": 0.95, "Si": 0.0, "Hf": 0.05, "Po": 0.0}, "lowest_empty_state_shares": {"O": 0.47, "Si": 0.0, "Hf": 0.02, "Po": 0.51}, "threshold_shift_V": -0.964, "largest_force_left_eV_per_angstrom": 0.373, "dopants": {"Po": {"effective_coordination_number": 3.83, "oxygen_bond_angstrom": 2.107, "share_of_its_oxygens_on_Si": 0.18, "share_of_its_oxygens_on_Hf": 0.64}}, "Si_O_Si_bridges": 44, "oxygens_on_one_Si": 8, "O_O_bonds": 0}, "structure_from_the_learned_potentials": {"cell_angstrom": [10.5, 10.5, 31.0], "elements": "O O Si O O Si O O O O Si Si O Si O O Si Si Si O Si O O O Si Si O O O O Si Si O O O O Si O O O O O Si O Si Si O Si O O O O Si O O O O O O O O Si O Si Si Si O O Si O O O O O Hf O O O O O O Hf Hf Hf Hf O Hf Hf O O O O O O O Hf O Hf O O O O O O Hf O Hf Hf O O Hf O Hf O O O O O Hf Hf Hf O O Hf O O O Hf O O O Hf Hf O O Hf O O O O Hf Hf O O O O O Po Po O O O Po O O O Po Po O Po O O O O Po O O Po O O O O Po O Po O O Po O Po", "tags": "100111001101111001110010100101000110100000010100001100010110011111110101211221212111122111112222212112211222112221221111111122221112212212112222111111111111111111111111111111111111", "positions_angstrom": [[5.915, 3.81, 14.347], [4.109, 6.675, 7.372], [1.584, 4.051, 7.895], [0.025, 10.034, 9.524], [6.713, 5.786, 11.243], [2.594, 4.87, 10.831], [2.352, 7.379, 5.618], [8.678, 5.124, 7.512], [3.441, 1.868, 9.981], [1.512, 5.705, 11.684], [1.629, 8.667, 6.339], [7.862, 6.465, 12.189], [0.279, 1.367, 17.874], [1.315, 9.058, 9.434], [4.414, 9.247, 12.47], [1.655, 8.47, 7.965], [7.398, 9.168, 8.428], [0.317, 2.514, 13.036], [9.244, 10.288, 10.476], [5.41, 3.525, 10.595], [3.836, 0.393, 6.196], [2.869, 3.189, 7.427], [3.384, 8.219, 17.261], [0.127, 3.354, 7.73], [7.944, 9.415, 12.837], [7.943, 5.652, 6.148], [7.91, 9.407, 5.328], [8.721, 3.684, 9.613], [6.96, 10.434, 7.508], [0.989, 7.898, 10.514], [5.672, 6.67, 7.791], [6.789, 10.482, 5.887], [5.194, 10.15, 5.646], [2.644, 9.883, 9.807], [4.729, 1.483, 12.245], [5.534, 3.272, 6.553], [0.46, 6.961, 11.721], [0.074, 8.82, 5.851], [6.182, 8.06, 8.487], [6.534, 6.389, 6.46], [7.602, 4.289, 5.275], [2.514, 9.981, 5.945], [3.943, 3.288, 6.197], [5.148, 10.43, 10.192], [9.007, 8.393, 6.054], [5.261, 10.449, 11.845], [3.984, 0.674, 7.802], [2.973, 6.073, 6.366], [8.116, 2.613, 7.178], [3.692, 1.853, 5.443], [7.09, 2.022, 21.489], [1.882, 4.397, 9.468], [9.042, 3.619, 8.026], [3.614, 4.779, 5.543], [7.008, 1.477, 5.242], [4.016, 5.72, 10.614], [8.846, 6.849, 5.501], [3.09, 3.636, 11.79], [1.312, 1.31, 12.621], [8.65, 8.45, 7.652], [5.913, 5.393, 8.759], [3.812, 0.417, 9.386], [8.975, 1.351, 10.521], [8.91, 2.88, 11.003], [4.201, 2.607, 11.194], [5.551, 5.12, 10.327], [0.754, 7.569, 13.216], [8.188, 9.598, 14.385], [7.038, 2.917, 6.012], [7.928, 9.568, 9.865], [1.665, 5.462, 7.117], [2.74, 0.968, 19.838], [0.656, 5.928, 25.751], [9.002, 9.255, 17.651], [7.234, 4.236, 21.612], [8.296, 7.67, 23.742], [5.576, 0.674, 23.938], [4.266, 9.449, 22.193], [8.34, 2.418, 25.697], [10.414, 0.663, 20.445], [0.65, 2.428, 25.756], [7.298, 9.694, 16.202], [3.509, 7.765, 21.497], [2.19, 2.329, 18.27], [6.992, 7.858, 20.882], [0.649, 9.431, 25.758], [7.048, 4.169, 25.324], [10.465, 7.651, 21.321], [8.874, 7.994, 20.139], [4.397, 2.452, 22.084], [4.154, 5.919, 22.136], [1.679, 3.43, 16.556], [8.296, 4.167, 23.739], [8.34, 9.415, 25.703], [5.575, 4.174, 23.934], [1.798, 7.68, 25.328], [0.326, 0.676, 23.94], [5.292, 3.719, 18.461], [3.046, 7.685, 23.742], [0.297, 6.253, 16.574], [5.378, 6.935, 14.513], [8.296, 0.666, 23.744], [5.575, 7.677, 23.936], [1.133, 3.521, 14.024], [0.042, 4.033, 21.094], [0.323, 7.679, 23.942], [4.46, 2.425, 24.223], [7.046, 7.67, 25.327], [5.684, 10.442, 15.314], [9.552, 1.799, 13.768], [1.796, 0.679, 25.332], [8.345, 5.914, 25.697], [9.711, 2.424, 24.226], [9.608, 2.476, 22.162], [5.899, 2.422, 25.751], [3.092, 9.43, 25.702], [1.748, 5.304, 20.855], [0.637, 3.705, 19.095], [3.497, 4.148, 21.391], [4.085, 9.88, 16.401], [4.888, 7.418, 18.298], [2.881, 0.956, 14.893], [7.165, 3.829, 17.654], [8.743, 0.651, 21.636], [3.047, 4.177, 23.738], [3.097, 5.929, 25.692], [3.094, 2.432, 25.7], [9.713, 5.923, 24.225], [8.482, 3.706, 15.284], [6.915, 7.094, 18.96], [2.634, 0.418, 17.4], [9.709, 9.426, 24.229], [7.045, 0.669, 25.329], [5.035, 5.537, 17.514], [5.903, 5.923, 25.748], [4.464, 5.926, 24.22], [10.01, 5.846, 22.087], [0.325, 4.174, 23.94], [7.012, 6.168, 21.846], [7.183, 9.965, 21.056], [1.801, 4.177, 25.326], [4.459, 9.426, 24.227], [5.898, 9.422, 25.755], [3.046, 0.683, 23.745], [1.715, 2.83, 21.601], [2.617, 5.809, 14.693], [9.401, 6.475, 11.566], [7.475, 2.283, 13.988], [6.717, 5.477, 15.308], [7.374, 7.986, 12.363], [0.394, 7.006, 19.314], [1.717, 8.576, 21.19], [1.697, 0.726, 21.52], [3.095, 8.841, 14.777], [5.708, 9.22, 17.515], [5.556, 4.243, 20.433], [8.77, 7.229, 18.031], [8.867, 2.84, 17.179], [4.038, 2.665, 17.055], [3.732, 7.392, 13.487], [10.315, 3.309, 11.705], [7.732, 3.132, 12.098], [9.342, 9.693, 11.99], [7.956, 1.199, 16.457], [0.744, 9.934, 17.761], [8.663, 4.225, 20.336], [3.318, 3.743, 19.327], [5.449, 0.911, 20.87], [5.126, 8.177, 20.235], [0.428, 9.923, 15.735], [3.362, 6.775, 19.557], [5.609, 1.749, 19.047], [1.493, 10.192, 13.99], [7.575, 7.561, 16.283], [3.109, 3.083, 15.181], [9.668, 9.374, 22.184], [7.983, 5.778, 13.654], [1.801, 5.673, 18.717], [6.825, 0.004, 12.312], [0.582, 5.733, 14.68]]}, "structure_after_r2SCAN": {"cell_angstrom": [10.5, 10.5, 31.0], "elements": "O O Si O O Si O O O O Si Si O Si O O Si Si Si O Si O O O Si Si O O O O Si Si O O O O Si O O O O O Si O Si Si O Si O O O O Si O O O O O O O O Si O Si Si Si O O Si O O O O O Hf O O O O O O Hf Hf Hf Hf O Hf Hf O O O O O O O Hf O Hf O O O O O O Hf O Hf Hf O O Hf O Hf O O O O O Hf Hf Hf O O Hf O O O Hf O O O Hf Hf O O Hf O O O O Hf Hf O O O O O Po Po O O O Po O O O Po Po O Po O O O O Po O O Po O O O O Po O Po O O Po O Po", "tags": "100111001101111001110010100101000110100000010100001100010110011111110101211221212111122111112222212112211222112221221111111122221112212212112222111111111111111111111111111111111111", "positions_angstrom": [[6.013, 3.77, 14.451], [4.109, 6.675, 7.372], [1.584, 4.051, 7.895], [0.039, 10.054, 9.479], [6.763, 5.766, 11.239], [2.635, 4.88, 10.814], [2.352, 7.379, 5.618], [8.678, 5.124, 7.512], [3.472, 1.876, 9.981], [1.56, 5.725, 11.658], [1.629, 8.667, 6.339], [7.935, 6.443, 12.172], [0.443, 1.259, 17.645], [1.332, 9.086, 9.415], [4.3, 9.372, 12.478], [1.655, 8.47, 7.965], [7.398, 9.168, 8.428], [0.352, 2.49, 13.008], [9.262, 10.308, 10.437], [5.448, 3.535, 10.569], [3.836, 0.393, 6.196], [2.869, 3.189, 7.427], [3.628, 8.207, 17.207], [0.127, 3.354, 7.73], [8.0, 9.378, 12.786], [7.943, 5.652, 6.148], [7.91, 9.407, 5.328], [8.72, 3.696, 9.609], [6.96, 10.434, 7.508], [1.038, 7.92, 10.481], [5.672, 6.67, 7.791], [6.789, 10.482, 5.887], [5.194, 10.15, 5.646], [2.654, 9.91, 9.804], [4.807, 1.535, 12.233], [5.534, 3.272, 6.553], [0.505, 6.99, 11.681], [0.074, 8.82, 5.851], [6.182, 8.06, 8.487], [6.534, 6.389, 6.46], [7.602, 4.289, 5.275], [2.514, 9.981, 5.945], [3.943, 3.288, 6.197], [5.173, 10.443, 10.192], [9.007, 8.393, 6.054], [5.279, 10.477, 11.849], [3.984, 0.674, 7.802], [2.973, 6.073, 6.366], [8.116, 2.613, 7.178], [3.692, 1.853, 5.443], [7.332, 2.032, 21.313], [1.914, 4.399, 9.462], [9.042, 3.619, 8.026], [3.614, 4.779, 5.543], [7.008, 1.477, 5.242], [4.057, 5.733, 10.623], [8.846, 6.849, 5.501], [3.136, 3.654, 11.782], [1.385, 1.332, 12.551], [8.65, 8.45, 7.652], [5.913, 5.393, 8.759], [3.837, 0.425, 9.386], [9.012, 1.371, 10.5], [8.931, 2.894, 10.999], [4.246, 2.627, 11.173], [5.591, 5.129, 10.328], [0.821, 7.592, 13.162], [8.332, 9.486, 14.325], [7.038, 2.917, 6.012], [7.931, 9.601, 9.849], [1.665, 5.462, 7.117], [3.032, 1.005, 19.718], [0.918, 5.96, 25.549], [9.276, 9.157, 17.451], [7.459, 4.231, 21.463], [8.558, 7.701, 23.54], [5.838, 0.706, 23.735], [4.516, 9.491, 21.985], [8.602, 2.449, 25.495], [10.67, 0.733, 20.264], [0.912, 2.46, 25.554], [7.498, 9.651, 16.137], [3.771, 7.781, 21.317], [2.332, 2.273, 18.183], [7.236, 7.85, 20.79], [0.911, 9.462, 25.556], [7.31, 4.2, 25.122], [10.733, 7.692, 21.138], [9.105, 7.984, 19.976], [4.648, 2.455, 21.883], [4.394, 5.933, 21.942], [1.927, 3.376, 16.463], [8.558, 4.198, 23.537], [8.602, 9.446, 25.501], [5.837, 4.205, 23.732], [2.06, 7.711, 25.126], [0.588, 0.708, 23.738], [5.524, 3.624, 18.325], [3.308, 7.717, 23.54], [0.347, 6.072, 16.381], [5.479, 6.854, 14.527], [8.558, 0.697, 23.542], [5.837, 7.709, 23.734], [1.16, 3.496, 14.006], [0.265, 4.044, 20.946], [0.585, 7.71, 23.74], [4.722, 2.456, 24.021], [7.308, 7.701, 25.125], [5.893, 10.379, 15.199], [9.578, 1.73, 13.654], [2.058, 0.71, 25.13], [8.607, 5.945, 25.495], [9.973, 2.455, 24.024], [9.848, 2.504, 21.971], [6.161, 2.454, 25.549], [3.354, 9.462, 25.5], [1.987, 5.308, 20.656], [0.862, 3.663, 18.952], [3.746, 4.159, 21.214], [4.313, 9.865, 16.326], [5.172, 7.382, 18.167], [3.186, 0.934, 14.716], [7.404, 3.829, 17.515], [8.989, 0.675, 21.442], [3.309, 4.208, 23.536], [3.359, 5.96, 25.49], [3.356, 2.464, 25.498], [9.975, 5.954, 24.023], [8.706, 3.654, 15.204], [7.158, 6.992, 18.89], [2.819, 0.409, 17.234], [9.971, 9.457, 24.027], [7.307, 0.7, 25.127], [5.318, 5.505, 17.225], [6.165, 5.954, 25.546], [4.726, 5.957, 24.018], [10.279, 5.887, 21.884], [0.587, 4.205, 23.738], [7.23, 6.152, 21.733], [7.42, 9.958, 20.934], [2.063, 4.208, 25.124], [4.721, 9.458, 24.025], [6.16, 9.454, 25.553], [3.308, 0.714, 23.543], [1.96, 2.84, 21.44], [2.702, 5.798, 14.58], [9.458, 6.491, 11.498], [7.562, 2.297, 13.975], [6.83, 5.497, 15.402], [7.405, 7.963, 12.3], [0.67, 7.047, 19.105], [1.992, 8.588, 20.97], [1.937, 0.751, 21.374], [3.259, 8.744, 14.79], [5.935, 9.241, 17.468], [5.778, 4.241, 20.256], [9.004, 7.157, 17.971], [9.08, 2.79, 17.076], [4.314, 2.587, 16.858], [3.836, 7.299, 13.518], [10.337, 3.326, 11.695], [7.745, 3.129, 12.087], [9.381, 9.681, 11.927], [8.137, 1.16, 16.396], [0.953, 9.857, 17.359], [8.895, 4.265, 20.176], [3.534, 3.742, 19.111], [5.685, 0.896, 20.74], [5.392, 8.18, 20.084], [0.682, 10.018, 15.347], [3.668, 6.671, 19.387], [5.894, 1.74, 18.896], [1.89, 10.173, 13.701], [7.663, 7.491, 16.28], [3.356, 3.024, 15.098], [9.962, 9.414, 21.976], [8.091, 5.775, 13.622], [2.063, 5.65, 18.592], [6.842, -0.041, 12.327], [0.632, 5.627, 14.49]]}, "run_times": ["melt and quench of 2 cells with the learned potential PET-MAD, 64 runs (180 atoms): 2,282 to 5,614 s each on 4 vCPUs (AMD EPYC, Intel Xeon).", "r²SCAN relaxation, 125 runs (180 atoms): 620 to 2,383 s each on 16 vCPUs (AMD EPYC, Intel Xeon).", "HSE06 single point, 4 runs (180 atoms): 995 to 1,113 s each on 16 vCPUs (AMD EPYC)."]}